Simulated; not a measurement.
{"formula": "La2YScSe6", "space_group": "P2_1/c", "property": "band gap", "method": {"name": "HSE06, without phonons or spin–orbit coupling, but for the values that name the coupling", "program": "dft", "known_error": "In our tests on 150 semiconductors to which it gave 1 to 4 eV, HSE06 missed the measured gap by 0.3 eV on average, and was up to about 1 eV too narrow in ionic ones."}, "notes": ["In our tests on 16 gaps under 4 eV, HSE06 with the coupling was 0.2 eV narrower than measured on average, and it can be 1 eV narrower in an ionic crystal."], "values": {"band_gap_eV": 2.49, "gap_type": "direct", "valence_top_at": "Γ", "conduction_bottom_at": "Γ", "least_direct_gap_eV": 2.49, "band_gap_with_spin_orbit_eV": 2.4}, "structure": {"cell": {"a": 6.877, "b": 7.649, "c": 12.235, "beta": 123.53}, "sites": [["La", "4e", 0.2924, 0.1023, 0.752], ["Y", "2a", 0, 0, 0], ["Sc", "2d", 0.5, 0, 0.5], ["Se", "4e", 0.1214, 0.041, 0.2575], ["Se", "4e", 0.2432, 0.6792, 0.0643], ["Se", "4e", 0.3993, 0.1901, 0.0654]], "relaxed_in": "r²SCAN+rVV10", "starting_structure": "a calculated one from the Alexandria database"}, "ground_state": {"method": "r²SCAN+rVV10", "program": "dft", "energy_above_hull_meV_per_atom": 15, "band_gap_eV": 1.87, "magnetic_order": "none"}, "notes_on_the_results": {"notes": ["The gap with spin–orbit coupling is HSE06's, less the 0.09 eV that the coupling takes from the gap in r²SCAN on this structure."]}, "run_times": {"this_property": ["HSE06 single point with band energies (20 atoms, 24 k-points, bands at 4 k-points): 41 s on 32 vCPUs (AMD EPYC).", "r²SCAN single point (20 atoms, 24 k-points): 19 s on 4 vCPUs (AMD EPYC).", "r²SCAN single point (20 atoms, 72 k-points): 20 s on 16 vCPUs (Intel Xeon).", "r²SCAN single point with band energies (20 atoms, 24 k-points, bands at 53 k-points): 20 s on 16 vCPUs (AMD EPYC).", "r²SCAN single point with band energies (20 atoms, 24 k-points, bands at 5 k-points): 22 s on 4 vCPUs (AMD EPYC).", "r²SCAN+SOC single point with band energies (20 atoms, 24 k-points, with a search for the band edges over many further k-points): 41 s on 16 vCPUs (AMD EPYC).", "Together these used 46 vCPU-minutes.", "Of these, the runs added for a study of the band edges with spin–orbit coupling (methods run: r²SCAN, r²SCAN+SOC) used 24 vCPU-minutes.", "A calculation may also rest on runs that weren't added for it."]}}